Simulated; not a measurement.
{"formula": "Cs2HfCl5F", "space_group": "I4mm", "property": "effective masses", "method": {"name": "r²SCAN+rVV10 without spin–orbit coupling or phonons, as the bare bands' conductivity masses, averaged over each edge's carriers at 300 K", "program": "The DFT code and BoltzTraP2 26.3.1", "known_error": "In our tests against HSE06 with spin–orbit coupling, r²SCAN's mean masses were 8% off for the electrons of 12 semiconductors and 13% off for the holes of nine, which were mostly too light."}, "notes": ["A carrier's mass is the harmonic mean over directions.", "The distance to the next band is the least at one k-point, among the states within 0.1 eV of the edge.", "Values are capped at 50 mₑ. A heavier mass is only rough, and the interpolation's noise can make it far too light.", "Coordinates of k are in the reciprocal axes of the conventional cell.", "The remaining notes are on the crystal's structure and ground state.", "The gap of a halide in r²SCAN+rVV10 is typically 25 to 35% too narrow, by our tests."], "structure": {"cell": {"a": 7.202, "c": 10.251}, "sites": [["Cs", "4b", 0, 0.5, 0], ["Hf", "2a", 0, 0, 0.2471], ["Cl", "2a", 0, 0, 0.4895], ["Cl", "8c", 0.2415, 0.2415, 0.2489], ["F", "2a", 0, 0, 0.0572]], "relaxed_in": "r²SCAN+rVV10", "starting_structure": "a calculated one from the Alexandria database"}, "values": {"electron_mass_mₑ": 2.0, "electron_masses_by_direction_mₑ": {"in the ab plane": 1.4, "along c": "over 50"}, "electron_density_of_states_mass_mₑ": 4.1, "effective_density_of_conduction_states_at_300_K_per_cm3": 2e+20, "conduction_bottom_at": "zone-boundary point k = (0, 0, 1)", "distance_to_the_next_conduction_band_eV": 0.39, "hole_mass_mₑ": 2.4, "hole_masses_by_direction_mₑ": {"in the ab plane": 1.8, "along c": 7.9}, "hole_density_of_states_mass_mₑ": 4.9, "effective_density_of_valence_states_at_300_K_per_cm3": 2.7e+20, "valence_top_at": "Γ", "distance_to_the_next_valence_band_eV": 0.02}, "ground_state": {"method": "r²SCAN+rVV10", "program": "dft", "energy_above_hull_meV_per_atom": 20, "magnetic_order": "none"}, "notes_on_the_results": {"notes": ["Electrons, whose edge lies at the zone-boundary point k = (0, 0, 1): 1.35 mₑ in the ab plane and 180 along c, with a harmonic mean of 2.02. Their density-of-states mass, with all bands and valleys, is 4.05 mₑ. At the edge's own wavevector, the next band lies 0.87 eV higher. Among the states within 0.1 eV of the edge, that vertical distance falls to about 0.39 eV."]}, "run_times": {"this_property": ["r²SCAN+rVV10 single point with band energies (9 atoms, 75 k-points, bands at 27 k-points): 13 s on 4 vCPUs (AMD EPYC).", "r²SCAN+rVV10 single point with band energies, 4 runs (9 atoms, 75 k-points): from 26 s (bands at 218 k-points) to 37 s (bands at 320 k-points) on 16 vCPUs, summing to 2.1 min.", "BoltzTraP2, band interpolation and Boltzmann transport (9 atoms, 9 bands, 371 irreducible k-points): 9 s on 4 vCPUs (Intel Xeon).", "Together these used 35 vCPU-minutes."]}}